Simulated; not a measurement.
{"formula": "V3RhC", "space_group": "C2/m", "property": "electric field gradients and quadrupole couplings", "method": {"name": "r²SCAN", "program": "dft", "known_error": "In our tests on 74 crystals, none a known magnet or with a U, 83 quadrupole couplings lay typically 10% from the measured ones, but small ones can be far off, and in four salts with nearly degenerate d orbitals Fe's Mössbauer splittings were mostly 1.6 to 3 times too large."}, "notes": ["The gradients are for atoms at rest. Vzz is the tensor's principal value of largest size. A coupling is the size of eQVzz/h, for the isotope's tabulated quadrupole moment Q (Stone, IAEA, INDC(NDS)-0833, 2021). A site's number counts its element's sites in the structure's order.", "The gradients are those of the magnetic state, whose order, uneven filling of the orbitals or slight distortion can give a site a gradient or an asymmetry that the structure's symmetry forbids. Where it makes a site's atoms differ, the largest is given. An NQR line leaves out the hyperfine field of that order, which would split it."], "caution": "Some of these results are doubtful; see the notes after them.", "values": {"sites": {"V1": {"Vzz_1e21_V_per_m2": 5.43, "asymmetry": 0.37, "Vzz_axis": "along b", "isotope": "51V", "quadrupole_coupling_size_MHz": 6.83, "highest_NQR_line_MHz": 1.44}, "V2": {"Vzz_1e21_V_per_m2": -4.93, "asymmetry": 0.3, "Vzz_axis": "along c (towards a neighbouring C)", "isotope": "51V", "quadrupole_coupling_size_MHz": 6.2, "highest_NQR_line_MHz": 1.32}, "V3": {"Vzz_1e21_V_per_m2": 6.61, "asymmetry": 0.81, "Vzz_axis": "along c", "isotope": "51V", "quadrupole_coupling_size_MHz": 8.32, "highest_NQR_line_MHz": 1.66}, "Rh": {"Vzz_1e21_V_per_m2": -3.42, "asymmetry": 0.41}, "C": {"Vzz_1e21_V_per_m2": 0.43, "asymmetry": 0.8}}}, "structure": {"cell": {"a": 9.118, "b": 4.046, "c": 7.253, "beta": 115.74}, "sites": [["V", "4i", 0.1137, 0, 0.1959], ["V", "4i", 0.1306, 0, 0.654], ["V", "4i", 0.364, 0, 0.0699], ["Rh", "4i", 0.3709, 0, 0.555], ["C", "4i", 0.123, 0, 0.9264]], "relaxed_in": "r²SCAN", "starting_structure": "a calculated one from the Alexandria database"}, "ground_state": {"method": "r²SCAN", "program": "dft", "energy_above_hull_meV_per_atom": 113, "magnetic_order": "antiferromagnetic", "kind_of_order_is_decided_in_this_method": false}, "notes_on_the_results": {"notes": ["By Löwdin's projections, V1's d orbitals hold 3.85 electrons, and dxy + dx²−y² − (dxz + dyz)/2 − dz² is +0.03, with z along the axis of Vzz; V2's d orbitals hold 3.87 electrons, and dxy + dx²−y² − (dxz + dyz)/2 − dz² is −0.06, with z along the axis of Vzz; V3's d orbitals hold 3.88 electrons, and dxy + dx²−y² − (dxz + dyz)/2 − dz² is −0.05, with z along the axis of Vzz. These counts move charge from anions to cations, so they compare only between sites with like neighbours, and to about 0.03 electron. A positive imbalance makes Vzz more positive, but uneven p orbitals, which aren't counted, often outweigh it.", "At Rh and C, a coarser mesh of k-points may change the gradient by up to a quarter, or by 0.04 × 10²¹ V/m² where it is small.", "Where the asymmetry is near 1, Vzz's sign and axis say little.", "The remaining notes are on the crystal's structure and ground state.", "The magnetic order is undecided, since the lowest states are too close to rank with confidence. DFT often gives a metal weak moments that the real one lacks, so this one's may not be real."]}, "run_times": {"this_property": ["r²SCAN single point with electric field gradients, 2 runs (20 atoms, spin-polarised): 90 s (768 k-points) and 1.7 min (400 k-points) on 16 vCPUs.", "r²SCAN single point (20 atoms, 400 k-points, spin-polarised): 2.5 min on 16 vCPUs (Intel Xeon).", "Together these used 92 vCPU-minutes."]}}